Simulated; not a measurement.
{"formula": "RbLaSiS4", "space_group": "Pnma", "property": "band gap", "method": {"name": "HSE06, without phonons or spin–orbit coupling, but for the values that name the coupling", "program": "dft", "known_error": "In our tests on 150 semiconductors to which it gave 1 to 4 eV, HSE06 missed the measured gap by 0.3 eV on average, and was up to about 1 eV too narrow in ionic ones."}, "notes": ["Coordinates of k are in the reciprocal axes of the conventional cell."], "structure": {"cell": {"a": 17.106, "b": 6.624, "c": 6.523}, "sites": [["Rb", "4c", 0.216, 0.25, 0.0245], ["La", "4c", 0.4753, 0.25, 0.2117], ["Si", "4c", 0.4081, 0.25, 0.7154], ["S", "4c", 0.0292, 0.25, 0.8644], ["S", "4c", 0.3345, 0.25, 0.4583], ["S", "8d", 0.1112, 0.0021, 0.4097]], "relaxed_in": "r²SCAN+rVV10", "starting_structure": "a calculated one from the Materials Project"}, "values": {"band_gap_eV": 3.68, "gap_type": "indirect", "valence_top_at": "Γ", "conduction_bottom_at": "zone-boundary point k = (0.5, 0, 0.5)", "least_direct_gap_eV": 3.74, "least_direct_gap_at": "zone-boundary point k = (0, 0, 0.5)", "band_gap_with_spin_orbit_eV": 3.68}, "ground_state": {"method": "r²SCAN+rVV10", "program": "dft", "energy_above_hull_meV_per_atom": 0, "band_gap_eV": 3.12, "magnetic_order": "none"}, "notes_on_the_results": {"notes": ["Spin–orbit coupling doesn't change the gap in r²SCAN on this structure, and so is taken not to change HSE06's."]}, "run_times": {"this_property": ["HSE06 single point with band energies (28 atoms, 8 k-points, bands at 4 k-points): 26 s on 32 vCPUs (AMD EPYC).", "r²SCAN single point (28 atoms, 18 k-points): 23 s on 4 vCPUs (AMD EPYC).", "r²SCAN single point (28 atoms, 60 k-points): 10 s on 16 vCPUs (AMD EPYC).", "r²SCAN single point with band energies, 2 runs (28 atoms, 18 k-points): 14 s (bands at 26 k-points) and 20 s (bands at 36 k-points) on 16 vCPUs (AMD EPYC).", "r²SCAN+SOC single point with band energies (28 atoms, 18 k-points, with a search for the band edges over many further k-points): 63 s on 16 vCPUs (AMD EPYC).", "Together these used 44 vCPU-minutes.", "Of these, the runs added for a study of the band edges with spin–orbit coupling (methods run: r²SCAN, r²SCAN+SOC) used 30 vCPU-minutes.", "A calculation may also rest on runs that weren't added for it."]}}